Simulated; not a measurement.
{"formula": "Bi2MgTiO6", "space_group": "R3", "property": "band gap under pressure", "method": {"name": "r²SCAN, from cells of slightly less and more volume with the shape and atoms relaxed, at 0 K", "program": "our DFT code", "known_error": "In our tests of r²SCAN on nine mostly stiff crystals without moments, the gap's dE/d ln V was on average 1.0 eV from the measured one and its dE/dP 7 meV per GPa, though a soft crystal's error per GPa can be many times that."}, "notes": ["The slopes leave out spin–orbit coupling, which can change them.", "The remaining notes are on the crystal's structure and ground state.", "With spin–orbit coupling a gap in r²SCAN is usually too narrow, so it needn't be nearer the real one than the gap without."], "values": {"gap_slope_with_pressure_meV_per_GPa": -25.1, "gap_slope_with_log_volume_eV": 2.38, "least_direct_gap_slope_with_log_volume_eV": 3.64, "hydrostatic_bulk_modulus_GPa": 94.5}, "structure": {"cell": {"a": 5.589, "c": 13.98}, "sites": [["Bi", "3a", 0, 0, 0], ["Bi", "3a", 0, 0, 0.493], ["Mg", "3a", 0, 0, 0.7162], ["Ti", "3a", 0, 0, 0.2173], ["O", "9b", 0.1041, 0.3623, 0.7821], ["O", "9b", 0.1108, 0.7722, 0.2795]], "relaxed_in": "r²SCAN", "starting_structure": "a calculated one from the Materials Project"}, "ground_state": {"method": "r²SCAN", "program": "our DFT code", "energy_above_hull_meV_per_atom": 14, "band_gap_eV": 3.13, "band_gap_with_spin_orbit_eV": 2.85, "magnetic_order": "none"}, "repeats": [{"of": "a calculation under pressure", "report": ["This is VASP's calculation of the response to pressure, in r²SCAN, after the crystal was relaxed again.", "Under pressure: with 2% less and more volume (steps of 0.02 in ln V), and the shape and atoms relaxed, the pressure changes by +2.09 and −1.78 GPa, which is a bulk modulus of 96.9 GPa.", "The r²SCAN gap changes by −47 meV when squeezed and by +48 meV when stretched, so dE/d ln V is 2.38 eV and dE/dP is −24.5 meV per GPa.", "The least direct gap changes by −72 meV when squeezed and by +72 meV when stretched, so its dE/d ln V is 3.61 eV and its dE/dP is −37.3 meV per GPa.", "To allow for noise, this repeat takes a kink 1.5 times as large as a first run would. It may leave a strained cell's shape less fully relaxed, and doesn't refine its search for the band edges."], "run_times": {"this_calculation": ["The learned potential PET-OMat, finite-difference Hessian to precondition DFT's relaxation, 4 runs (10 atoms): 9 to 14 s each on 4 vCPUs (AMD EPYC), summing to 50 s."]}}], "notes_on_the_results": {"notes": ["With 2% less and more volume (steps of 0.02 in ln V), and the shape and atoms relaxed, the pressure changes by +2.03 and −1.75 GPa, which is a bulk modulus of 94.5 GPa. Each 1% of volume changes a by 0.23% and c by 0.54%.", "The r²SCAN gap changes by −48 meV when squeezed and by +47 meV when stretched, so dE/d ln V is 2.38 eV and dE/dP is −25.1 meV per GPa.", "The least direct gap changes by −73 meV when squeezed and by +72 meV when stretched, so its dE/d ln V is 3.64 eV and its dE/dP is −38.5 meV per GPa.", "The remaining notes are on the crystal's structure and ground state.", "Without spin–orbit coupling, a wide gap in r²SCAN of an oxide of Bi is typically within about 10% of the measured edge of absorption."]}, "run_times": {"this_property": ["Our DFT code, r²SCAN relaxation in a fixed cell, 5 runs (10 atoms, 7×7×7 k-mesh): from 10 s (4 steps) to 32 s (7 steps) on 16 vCPUs (AMD EPYC), summing to 97 s.", "Our DFT code, r²SCAN single point with band energies, 3 runs (10 atoms, 4×4×4 k-mesh): from 16 s (bands at 49 k-points) to 17 s (bands at 46 k-points) on 4 vCPUs (AMD EPYC), summing to 50 s.", "Together these used 29 vCPU-minutes."]}}